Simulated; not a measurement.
{"formula": "FeSiO3", "space_group": "Pbca", "property": "relaxed structure and ground state", "method": {"name": "LAK", "program": "VASP 6.6.1", "in_general": "The crystal is relaxed with density functional theory in VASP, a plane-wave PAW code, using LAK, a meta-GGA functional, with spin. DFT starts from a learned potential's guess (PET-MAD or PET-OMat) where that lies near the starting structure, and from the starting structure too where the guess goes far. A few collinear magnetic orders are tried wherever a moment survives, and the relaxation keeps the starting symmetry unless such an order lowers it. All this is at 0 K, for perfectly ordered crystals, without zero-point energy, spin–orbit coupling, a Hubbard U or long-range dispersion forces. VASP gives the energies, forces and stresses, and our own optimiser moves the atoms and the cell, with the stress corrected for the finite cutoff."}, "structure": {"cell": {"a": 5.292, "b": 18.537, "c": 9.16}, "sites": [["Fe", "8c", 0.1184, 0.1254, 0.1521], ["Fe", "8c", 0.1093, 0.1237, 0.5054], ["Si", "8c", 0.0617, 0.7238, 0.6625], ["Si", "8c", 0.224, 0.0243, 0.8323], ["O", "8c", 0.0535, 0.6893, 0.1604], ["O", "8c", 0.0708, 0.6839, 0.5062], ["O", "8c", 0.0639, 0.5504, 0.7107], ["O", "8c", 0.173, 0.1948, 0.7371], ["O", "8c", 0.1969, 0.5639, 0.9816], ["O", "8c", 0.227, 0.5635, 0.3301]], "relaxed_in": "LAK", "starting_structure": "a measured one from the Crystallography Open Database", "before_relaxation": {"space_group": "Pbca", "cell": {"a": 5.239, "b": 18.417, "c": 9.073}, "sites": [["Fe", "8c", 0.1259, 0.1242, 0.1539], ["Fe", "8c", 0.1338, 0.1223, 0.5145], ["Si", "8c", 0.0486, 0.7276, 0.661], ["Si", "8c", 0.211, 0.0268, 0.8346], ["O", "8c", 0.039, 0.6847, 0.166], ["O", "8c", 0.06, 0.6881, 0.5039], ["O", "8c", 0.084, 0.5523, 0.7027], ["O", "8c", 0.182, 0.1977, 0.736], ["O", "8c", 0.193, 0.567, 0.9804], ["O", "8c", 0.215, 0.5611, 0.3374]]}}, "values": {"volume_Å3_per_atom": 11.23, "density_g_per_cm3": 3.9, "formation_energy_eV_per_atom": -2.37, "band_gap_eV": 1.14, "least_direct_gap_eV": 1.18, "magnetic_order": "antiferromagnetic", "net_spin_moment_μB_per_formula_unit": 0.0, "largest_atomic_spin_moment_μB": 3.51}, "measured": ["Measured at an unlisted temperature: a = 5.239 Å, b = 18.417 Å and c = 9.073 Å (Hugh-Jones et al., Physics and Chemistry of Minerals, 1997; COD 9006422). That crystal was made under high pressure. The relaxed volume is 2.6% larger. In the measured cell, the relaxed fractional coordinates put every atom within 0.16 Å of its measured place."], "notes_on_the_results": {"notes": ["Relaxed FeSiO₃: space group Pbca, 80 atoms in the primitive cell, 11.23 Å³ per atom, 3.90 g/cm³", "Neighbours: Fe1 has 6 O at 2.07 to 2.28 Å [FeO₆ octahedron, angles 82 to 99°]. Fe2 has 5 O (4 at 1.97 to 2.14 and 1 at 2.52 Å) [1 more O at 2.89 Å]. Si1 and Si2 have 4 O at 1.61 to 1.65 Å [SiO₄ tetrahedron, angles 101 to 118°]. O1 and O6 have 1 Si at 1.61 to 1.63 Å and 3 Fe at 2.10 to 2.28 Å. O2 and O5 have 1 Si at 1.61 Å and 2 Fe at 1.97 to 2.17 Å. O3 has 2 Si at 1.65 Å (135° apart). O4 has 2 Si at 1.64 and 1.65 Å (141° apart) and 1 Fe at 2.52 Å. The shortest Fe–Si distance is 2.92 Å, Fe–Fe 2.97 Å and Si–Si 3.05 Å.", "Formation energy: −2.370 eV per atom, from ferromagnetic bcc Fe (space group Im-3m), Si (space group Fd-3m) and O₂ molecules.", "Magnetism: antiferromagnetic, with no net moment. Spins are parallel out to 3.24 Å, and opposed in all of the Fe2–Fe2 pairs at 4.73 Å and in all of the Fe1–Fe2 pairs at 4.84 Å. The spins form alternating (010) layers, 4.7 Å apart. The moments within atomic spheres, whose radii are about 0.4 of each atom's shortest bond and so grow with it, are Fe1 ±3.51, Fe2 ±3.32, O1 ±0.10, O2 ±0.09, O5 ±0.09, O6 ±0.11 μB. A doubled cell would be over our limit of 80 atoms, so spins that are one cell apart were parallel in every start.", "This is the lowest state found from ten collinear starts. On the structure relaxed from parallel spins, rougher runs with fewer k-points give the states these energies in meV per Fe, by the share of pairs that are opposed: this order (none of Fe1–Fe2 at 2.97 Å, none of Fe1–Fe1 at 3.20 Å, all of Fe2–Fe2 at 4.73 Å and all of Fe1–Fe2 at 4.84 Å), −1.9; none of Fe1–Fe2 at 2.97 Å, none of Fe1–Fe1 at 3.20 Å, none of Fe2–Fe2 at 4.73 Å and all of Fe1–Fe2 at 4.84 Å, −1.1; none of Fe1–Fe2 at 2.97 Å, none of Fe1–Fe1 at 3.20 Å, all of Fe2–Fe2 at 4.73 Å and none of Fe1–Fe2 at 4.84 Å, −0.8; parallel, 0; all of Fe1–Fe2 at 2.97 Å, none of Fe1–Fe1 at 3.20 Å, none of Fe2–Fe2 at 4.73 Å and all of Fe1–Fe2 at 4.84 Å, +40. With the full k-points, and relaxed only where that promised a gain, this state lies 1.9 meV per Fe below parallel spins. Relaxing this order promised next to no gain, so its structure is the one to which the parallel start relaxed. The list leaves out further states, from +17.6 up.", "Band gap (LAK): 1.14 eV, indirect, from Γ to a point near k = (0.33, 0, 0). The least direct gap is 1.18 eV, at Γ. Here k is in the reciprocal axes of the conventional cell."]}, "run_times": {"this_calculation": ["The learned potential PET-OMat, first guess at the structure, which DFT may not use (80 atoms): 17 s on 4 vCPUs (AMD EPYC).", "VASP, LAK single point, 12 runs (80 atoms, spin-polarised): from 27 min (6 k-points, light settings) to 2.4 h (24 k-points) on 16 vCPUs, summing to 11 h.", "VASP, LAK single point (80 atoms, 6 k-points, light settings): 49 min on 4 vCPUs (Intel Xeon).", "The learned potential PET-OMat, finite-difference Hessian to precondition DFT's relaxation (80 atoms): 29 s on 4 vCPUs (AMD EPYC).", "VASP, LAK relaxation (80 atoms, 12 k-points, spin-polarised, 8 steps): 5.6 h on 32 vCPUs (AMD EPYC).", "VASP, LAK single point with band energies (80 atoms, 24 k-points, bands at 44 k-points, spin-polarised): 4.8 h on 32 vCPUs (AMD EPYC).", "Together these used 511 vCPU-hours."]}}